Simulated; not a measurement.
{"formula": "NiU2O6", "space_group": "P321", "property": "band gap", "method": {"name": "HSE06, without phonons or spin–orbit coupling", "program": "dft", "known_error": "We have no test on such magnets, and in our tests on four magnetic dioxides of actinides HSE06 missed the measured gap by 0.3 eV on average."}, "notes": ["The least direct gap is taken within one spin.", "Excitations within a partly filled d shell can absorb light far below this gap.", "Spin–orbit coupling, which is left out, splits a partly filled f shell, and may change this gap markedly.", "The remaining notes are on the crystal's structure and ground state.", "The ground state's moments on uranium are the spins alone, without the orbital moments that spin–orbit coupling brings. The real moments on uranium, and their order, may be quite different, or they may vanish.", "r²SCAN+U can choose the wrong magnetic order, or give one to a crystal that really has none."], "structure": {"cell": {"a": 9.066, "c": 5.031}, "sites": [["Ni", "1a", 0, 0, 0], ["Ni", "2d", "1/3", "2/3", 0.4958], ["U", "3e", 0.356, 0, 0], ["U", "3f", 0.6904, 0, 0.5], ["O", "6g", 0.097, 0.2209, 0.224], ["O", "6g", 0.1136, 0.5695, 0.2658], ["O", "6g", 0.2208, 0.4468, 0.7272]], "relaxed_in": "r²SCAN+U (U = 2.4 eV on Ni and 1 eV on uranium)", "starting_structure": "a calculated one from the Materials Project"}, "values": {"band_gap_eV": 3.64, "gap_type": "between opposite spins", "valence_top_at": "K", "conduction_bottom_at": "L", "least_direct_gap_eV": 3.73, "least_direct_gap_at": "M", "band_gap_with_spin_orbit_eV": null, "sizes_of_the_largest_moments_within_atomic_spheres_μB": {"Ni": 1.71, "U": 0.92}}, "ground_state": {"method": "r²SCAN+U", "program": "dft", "energy_above_hull_meV_per_atom": 0, "band_gap_eV": 2.31, "band_gap_with_spin_orbit_eV": 1.96, "magnetic_order": "ferrimagnetic"}, "notes_on_the_results": {"notes": ["The valence top is in the minority spin, and the conduction bottom in the other.", "HSE06 with spin–orbit coupling isn't set up here for magnets. The change that the coupling makes in r²SCAN+U would leave a gap of 3.29 eV, but what it does to this partly filled shell there needn't hold in HSE06."]}, "run_times": {"this_property": ["HSE06 single point with band energies, 2 runs (27 atoms, 36 k-points, bands at 4 k-points, spin-polarised): 9.8 to 13 min each on 16 vCPUs (AMD EPYC).", "PBEsol+U single point, 2 runs (27 atoms, 9 k-points, spin-polarised): 33 to 49 s each on 4 vCPUs (AMD EPYC).", "PBEsol+U search for the lowest filling of the orbitals (27 atoms, 9 k-points, spin-polarised, light settings): 2.8 min on 4 vCPUs (AMD EPYC).", "Together these used 6.5 vCPU-hours."]}}